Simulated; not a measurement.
{"formula": "BaIn2As2", "space_group": "P2/m", "property": "surface energy and band edges", "of": {"face": "(2 1 0)", "termination": "In, with 2 In at 0.34 Å beneath it as cut"}, "method": {"name": "r²SCAN+rVV10 on a slab, with HSE06 for the band edges that are marked so", "program": "dft", "known_error": "In our tests on ten faces, ionisation energies were on average 0.4 eV off in HSE06 and 0.8 in r²SCAN, and up to 1.1 and 1.7 too low (MgO), and seven faces' affinities 0.3 and 0.4 eV off on average, and up to 0.9 and 1.2; the surface energy is untested."}, "notes": ["The cut breaks 4.5 Ba–As (3.23 to 3.34 Å) and 4.5 In–As (2.71 to 2.74 Å) bonds per nm², for the two new faces together.", "The slab is bare and stoichiometric. A learned potential (PET-OMat) chose its cut and starting positions, from which r²SCAN+rVV10 relaxed it, with its middle held. A reconstruction may have been missed."], "caution": "The crystal's structure or ground state is in some doubt; see the notes after the results.", "structure": {"cell": {"a": 10.304, "b": 4.31, "c": 13.369, "beta": 95.61}, "sites": [["Ba", "1a", 0, 0, 0], ["Ba", "1g", 0.5, 0, 0.5], ["Ba", "2n", 0.1855, 0.5, 0.2859], ["In", "2m", 0.1157, 0, 0.569], ["In", "2m", 0.3936, 0, 0.0582], ["In", "2n", 0.2023, 0.5, 0.833], ["In", "2n", 0.4125, 0.5, 0.7231], ["As", "2m", 0.0558, 0, 0.7639], ["As", "2m", 0.4274, 0, 0.2611], ["As", "2n", 0.2333, 0.5, 0.0347], ["As", "2n", 0.2702, 0.5, 0.5376]], "relaxed_in": "r²SCAN+rVV10", "starting_structure": "a calculated one from the Open Quantum Materials Database", "slab": {"atoms": 120, "thickness_A": 19.8, "surface_cell": {"a": 13.37, "b": 13.43, "gamma": 85.7}}}, "values": {"surface_energy_J_per_m2": 0.55, "ionisation_energy_eV": 3.53, "electron_affinity_eV": 3.06, "ionisation_energy_hse06_eV": 3.6, "electron_affinity_hse06_eV": 2.9, "gap_at_face_eV": 0.47, "tensile_surface_stress_averaged_over_directions_N_per_m": 0.1, "outer_atoms_move_out_from_slab_middle_A": {"In": -0.65}}, "ground_state": {"method": "r²SCAN+rVV10", "program": "dft", "energy_above_hull_meV_per_atom": 0, "magnetic_order": "none"}, "notes_on_the_results": {"notes": ["The remaining notes are on the crystal's structure and ground state.", "In r²SCAN+rVV10, a gap as narrow as this crystal's is often half the real one, or less."]}, "run_times": {"this_property": ["The learned potential PET-OMat, first guess at the structure, which DFT may not use (20 atoms): 8 s on 4 vCPUs (AMD EPYC).", "The learned potential PET-OMat, screening and relaxations of candidate slabs, 3 runs (at most 128 atoms): from 50 s (1 face) to 12 min (14 faces) on 16 vCPUs, summing to 13 min.", "r²SCAN+rVV10 single point, 19 runs: from 14 s (20 atoms, 63 k-points) to 4.0 min (120 atoms, 8 k-points, cell with vacuum) on 16 vCPUs (AMD EPYC), summing to 19 min.", "r²SCAN+rVV10 single point, 2 runs (20 atoms, 8 k-points, cell with vacuum): 41 to 43 s each on 4 vCPUs (AMD EPYC).", "r²SCAN+rVV10 relaxation in a fixed cell, 10 runs (cell with vacuum): from 25 s (20 atoms, 18 k-points, 5 steps) to 3.2 min (120 atoms, 6 k-points, 5 steps) on 16 vCPUs (AMD EPYC), summing to 15 min.", "r²SCAN+rVV10 single point with band energies, 7 runs: from 8 s (20 atoms, 30 k-points, bands at 1 k-point) to 6.4 min (120 atoms, 9 k-points, bands at 14 k-points, cell with vacuum) on 16 vCPUs (AMD EPYC), summing to 19 min.", "HSE06 single point with band energies (20 atoms, 30 k-points, bands at 3 k-points): 54 s on 32 vCPUs (AMD EPYC).", "HSE06 single point, 5 runs (cell with vacuum): from 71 s (20 atoms, 8 k-points) to 10 min (80 atoms, 4 k-points) on 16 vCPUs (AMD EPYC), summing to 18 min.", "Together these used 23 vCPU-hours.", "These runs were for 5 cuts of its faces together."]}}